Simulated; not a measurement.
{"defect": "a vacancy of O", "passivant": "2 F", "place": "1.0 Å into the β-Ga₂O₃ from interface 1, β-Ga₂O₃(-201) under amorphous SiO₂", "stack": "amorphous SiO₂ on β-Ga₂O₃(-201)", "series": ["the passivants of one O vacancy (at O145, a vacancy of O) in a stack of amorphous SiO₂ on β-Ga₂O₃(-201), by the passivant"], "model": "The clean cell has 249 atoms and is 10.6 × 10.6 Å in the plane. It repeats 14 Å of β-Ga₂O₃ and 13 Å of amorphous SiO₂, with no vacuum. The periodic stack has 14 Å of β-Ga₂O₃(-201), at its own lattice, and 13 Å of amorphous SiO₂, with two abrupt interfaces and no hydrogen. The glass was melted and quenched between the crystal's faces, with springs to keep the crystal whole, on the learned potential NEP89, and then annealed on the learned potential PET-MAD, while a restraint kept the layers from polarising along the normal. This one was chosen from 8 that r²SCAN relaxed, by their energies, gaps, built-in fields and odd coordinations. r²SCAN aged it by keeping whichever of 210 local disturbances lowered it, and relaxed its atoms and its period. In r²SCAN its highest filled orbital is a tail state, mostly on one O atom. It is one model of many possible local structures. In HSE06 the clean stack has filled states on O up to 0.4 eV over the crystal's valence edge, which can take a hole from a defect.", "method": "Plane-wave PAW DFT in our DFT code, with waves that fade out about a cutoff of 510 eV and end at 561, the one k-point (¼, ¼, ¼) and 0.01 eV of Gaussian smearing. The meta-GGA r²SCAN and the screened hybrid HSE06 each relaxed all the atoms, at a fixed lattice. The learned potential PET-MAD, which knows no charge, relaxed 46 starts of the bare defect and 52 with the passivant, and proposed their forms. Rough neutral single points, and then the relaxed states' orbitals, suggested which charges could be stable with the Fermi level between about -0.9 and 5.8 eV on HSE06's scale below. No charge past ±4 was tried, nor past ±2 in a cell that differs from the clean one only by an O atom or an added H. r²SCAN relaxed the likeliest forms, and any that were built by rule, with the charge +2, +1 or 0 when bare and +2, +1 or 0 with the passivant. In each charge that the bare defect or the passivated one held, it also relaxed any new form among the lowest two that another learned potential found from those forms and 32 or more distortions. For the bare and the passivated defect that search had two rounds, whose starts and forms are counted together, repeats included. The second had more and other distortions, and handed up to twice as many forms to r²SCAN. HSE06 relaxed the lowest of them, and further starts. Each charge's lowest state was then solved again with a free spin and a search for lower electronic states. A charge counts only if it stays at the defect, and its periodic images are removed by this study's own solution of Komsa and Pasquarello's model for layered dielectrics. The single points are only of the charges that HSE06 holds. So small a cell can't show a shallow level. A layer's band edges are calculated apart, in the same functional on a k-mesh, and lined up by the potential at its inner atoms. They are the bulk material's, and lack a thin layer's confinement, though a monolayer's are those of the lone sheet. A crystal's have r²SCAN's shift from spin–orbit coupling, which nothing else has, and a glass's lie in the tails of its bands. No energy has vibrations or temperature.", "known_errors": "Against 10 measured activation energies of H₂'s reaction with dangling bonds and of the H's loss, with zero-point terms, HSE06 was 0.35 eV off on average (16% of their size). That missed our marks, but beat predicting no change between like cases. The others' mean misses were: HISS 0.36 eV (17%), r²SCAN 0.39 eV (18%). At the Si and Ge of a channel, its barriers counted from H₂ in the gas were on average 0.33 eV too low (21%), and its energies to free an H atom 0.48 eV too high (18%). Some of the measured barriers count from H₂ dissolved in the oxide, which could move that first error by 0.1 eV (6%) either way. Those are all in Si, SiGe, SiC or SiO₂, and no other material's, passivant's or step's energy was checked. r²SCAN's anharmonic X–H stretches were on average 2.6% from 12 measured ones, some of them on free surfaces. That failed our check, as it did no better between like cases than predicting no change. Against 10 measured levels of dangling bonds at Si and SiC under SiO₂, HSE06 was 0.58 eV off on average (28% of the gap). That failed our check, as it did no better between like cases than predicting no change. On Si its +1/0 levels were on average 0.31 eV too low (28%), and its 0/−1 levels 0.13 eV too high (12%). On SiC those of a C adatom over a second-layer C, which may not be the measured centre, were 2.01 eV too high (62%). Against 46 measured levels of main-group defects in bulk crystals, placed in the middle of such stacks' channels, HSE06 gave a value for 43, and was 0.13 eV off on average (7% of the gap). That missed our marks, but beat predicting no change between like cases. Against 24 measured levels of transition metals placed likewise, HSE06 was 0.18 eV off on average (13% of the gap). That passed our check. Against 9 measured levels in insulators, which are less surely assigned, HSE06 gave a value for 7, and was 0.54 eV off on average (8% of the insulator's calculated gap), mostly too low. That missed our marks, but beat predicting no change between like cases. Against 36 measured valence offsets at insulators, HSE06 was 0.73 eV off on average (36% of their size), mostly too low. That missed our marks, but beat predicting no change between like cases. HSE06's isotropic hyperfine couplings were a median of 22% from 9 measured ones. That missed our marks, but beat predicting no change between like cases. This stack's HSE06 barrier for holes from β-Ga₂O₃ into amorphous SiO₂, as a mean over its interfaces, is 0.39 eV (39%) under the median of 3 laboratories' measurements, which span 0.8 eV. A 4×4 k-mesh moved r²SCAN's formation energies of seven defects by up to 0.03 eV (about 1%) in a stack on Si that is 12 Å wide, and a Si vacancy's by 0.18 eV (about 5%) in one of 11 Å. The search for forms had one round unless the method says two, and it can miss a lower one, above all in a glass. After one round, a harder search put some charge over 0.1 eV lower in r²SCAN in 18 of 70 random defects, by 0.55 eV on average (19% of those formation energies) and up to 1.3. After two, a third round did so in 8 of 50 others, by 0.47 eV on average (23% of those formation energies) and up to 1.0. A state with fewer than two unpaired electrons had our DFT code's light search for lower electronic states, and its standard one lowered none of 180 such states. In 139 defects, VASP's r²SCAN levels on the same structures differed by 0.02 eV on average (0.8% of the first layer's HSE06 gap). In 73 cases drawn at random, a wider search from another seed found a passivated form over 0.1 eV lower in r²SCAN for 21, by up to 3.44 eV (74% of its binding energy). In 69 cases, VASP's r²SCAN binding energy on the same structures differed by 0.03 eV on average (0.5%).", "notes": ["The lone interstitial: In HSE06's charge −1 it brings the new bond Ga41–F250. Charge +3, +2 and +1 is lower in part of the gap, with holes in a new bond between two of the stack's anions beside the F.", "With the passivant: Other charges were tried only in r²SCAN, which gave none that HSE06 took up. This cell can't show a shallow level.", "The interstitial F that some binding energies count from isn't at the named place in every charge. In HSE06 its charge −1 lies 4.6 Å into the β-Ga₂O₃."], "conventions": "Edges, levels and orbitals count from each functional's own valence edge of β-Ga₂O₃, where that layer comes nearest to the bare defect, though a lone interstitial inside that layer counts from the edge at its own place. A built-in field makes that edge vary with depth, which moves any energy that changes the charge. A binding energy is what it takes to remove the passivant, and a reaction energy is negative where passivation gives energy off. An energy at an edge or at mid-gap has the Fermi level there in β-Ga₂O₃, and each defect in its lowest held charge. Atoms keep their numbers in the clean stack, added ones follow those, and z runs across the layers. Each near atom is at its periodic image nearest the defect, so a bond may cross the cell's edge. An IAO charge is an atom's charge in our DFT code's intrinsic atomic orbitals.", "band_edges_eV": {"HSE06": {"β-Ga₂O₃": {"valence": 0.0, "conduction": 4.19}, "amorphous SiO₂": {"valence": -0.86, "conduction": 6.62}}, "HISS": {"β-Ga₂O₃": {"valence": 0.0, "conduction": 5.35}, "amorphous SiO₂": {"valence": -0.9, "conduction": 7.64}}, "TASK": {"β-Ga₂O₃": {"valence": 0.0, "conduction": 4.22}, "amorphous SiO₂": {"valence": -0.95, "conduction": 7.54}}, "r²SCAN": {"β-Ga₂O₃": {"valence": 0.0, "conduction": 3.02}, "amorphous SiO₂": {"valence": -0.86, "conduction": 5.5}}, "G₀W₀ from HSE06, in the bulk crystal, on HSE06's scale, with no like correction to the defect's levels": {"known_error": "G₀W₀'s edges aren't shown to be better than the hybrids'. It has no vertex terms or vibrations, its gap of Si is 1.41 eV, or 26% over the 1.12 measured at room temperature, and a start from r²SCAN made seven crystals' gaps 6 to 15% narrower.", "β-Ga₂O₃": {"valence": -1.09, "conduction": 4.38}}}, "binding_energy_eV": {"against 2 free F atoms": {"with both in charge 0": {"HSE06": 9.39, "HISS": 9.84, "r²SCAN": 9.93}, "at the valence edge": {"HSE06": 4.48, "HISS": 3.59, "r²SCAN": 6.84}, "at mid-gap": {"HSE06": 8.68, "HISS": 8.94, "r²SCAN": 9.86}, "at the conduction edge": {"HSE06": 9.39, "HISS": 9.84, "r²SCAN": 9.93}}, "against 2 separate atoms of interstitial F, as found at one place 6.3 Å into the β-Ga₂O₃": {"at the valence edge, with that as the fluoride ion": {"HSE06": 5.83, "r²SCAN": 5.73}, "at mid-gap, with that as the fluoride ion": {"HSE06": 5.83, "r²SCAN": 5.73}, "at the conduction edge, with that as the fluoride ion": {"HSE06": 2.34, "r²SCAN": 2.77}, "at the valence edge, with that in its lowest charge, which in HSE06 is +3": {"HSE06": -4.1, "r²SCAN": 2.46}}}, "reaction_energy_at_mid-gap_eV": {"exchanging atoms with F₂ molecules": {"HSE06": -7.12, "HISS": -7.64, "r²SCAN": -8.15}, "from 2 HF, giving off H₂": {"HSE06": -1.31, "HISS": -1.56, "r²SCAN": -2.52}}, "effect on the gap of β-Ga₂O₃": {"bare, it has a deep level in the gap; with the passivant, it is neutral across the gap": ["HSE06", "HISS", "r²SCAN"]}, "lowest_held_charges_as_the_Fermi_level_rises_through_that_gap": {"bare": {"HSE06": ["+2", "0"], "HISS": ["+2", "0"], "TASK": ["+2", "0"], "r²SCAN": ["+2", "0"]}, "passivated": {"HSE06": ["0"], "HISS": ["0"], "r²SCAN": ["0"]}}, "charge_transition_levels_eV": {"bare": {"+2/+1, which are never the lowest together in HSE06": {"HSE06": 2.64, "HISS": 3.29, "TASK": 1.73, "r²SCAN": 1.68}, "+2/0": {"HSE06": 2.45, "HISS": 3.13, "TASK": 1.63, "r²SCAN": 1.54}, "+1/0, which are never the lowest together in HSE06": {"HSE06": 2.27, "HISS": 2.97, "TASK": 1.53, "r²SCAN": 1.4}}, "passivated": "No deep level was found."}, "agreement_of_the_functionals": {"spread_of_the_binding_energy_at_mid-gap": "1.18 eV, or 14% of HSE06's binding energy", "all_give_the_reaction_with_the_elements_one_sign": true, "all_give_one_effect_on_the_gap": true}, "bare_at_mid-gap_in_HSE06": [{"charge": "+2", "net_spin_moment_mu_B": 0, "atoms": [{"atom": "Ga57", "bonds_angstrom": {"O132": 1.809, "O144": 1.834, "O185": 1.859, "O245": 2.239}, "bond_angles_degrees": [83.0, 89.6, 105.5, 115.5, 130.0, 139.8], "iao_charge": 1.2, "iao_charge_in_the_clean_stack": 1.19}, {"atom": "Ga58", "bonds_angstrom": {"O203": 1.779, "O149": 1.85, "O138": 1.875, "O185": 1.913}, "bond_angles_degrees": [77.2, 93.9, 98.5, 107.2, 124.0, 161.2], "iao_charge": 1.19, "iao_charge_in_the_clean_stack": 1.16}, {"atom": "Ga48", "bonds_angstrom": {"O112": 1.894, "O121": 1.928, "O125": 1.929, "O110": 1.937, "O103": 1.937}, "iao_charge": 1.13, "iao_charge_in_the_clean_stack": 1.14}, {"atom": "Ga46", "bonds_angstrom": {"O108": 1.9, "O142": 1.911, "O113": 1.94, "O129": 2.007, "O102": 2.022}, "iao_charge": 1.13, "iao_charge_in_the_clean_stack": 1.12}, {"atom": "O124", "bonds_angstrom": {"Si165": 1.667, "Ga53": 2.1, "Ga47": 2.105}, "bond_angles_degrees": [93.5, 121.9, 131.0], "iao_charge": -0.82, "iao_charge_in_the_clean_stack": -0.82}], "distances_across_the_defect_angstrom": {"Ga57–Ga58": 3.45, "Ga58–Ga48": 4.0, "Ga57–Ga48": 4.34}, "new_bonds_angstrom": {"Ga57–O245": 2.24, "O138–Si152": 1.92}, "broken_bonds_angstrom": {"Ga46–O124": 2.55}, "largest_move_of_a_host_atom_angstrom": {"within 5 Å": 0.8, "beyond": 0.34}, "localised_orbitals": [{"eV": 4.01, "spin": "both", "filling": 0.0, "share_on_the_near_atoms": 0.47, "largest_shares": {"Ga57": 0.11, "Ga58": 0.08, "O185": 0.06, "O144": 0.04}}, {"eV": 5.39, "spin": "both", "filling": 0.0, "share_on_the_near_atoms": 0.39, "largest_shares": {"Ga57": 0.11, "Ga58": 0.07, "O185": 0.04, "Ga48": 0.03}}], "included_correction_for_periodic_images_eV": 0.27}], "passivated_in_HSE06": [{"charge": "0", "net_spin_moment_mu_B": 0, "atoms": [{"atom": "F250", "bonds_angstrom": {"Ga57": 1.908, "Ga58": 1.966}, "bond_angles_degrees": [100.2], "iao_charge": -0.43}, {"atom": "F251", "bonds_angstrom": {"Si181": 1.779, "Ga57": 1.899}, "bond_angles_degrees": [142.3], "iao_charge": -0.46}, {"atom": "Ga57", "bonds_angstrom": {"O132": 1.801, "O144": 1.88, "F251": 1.899, "F250": 1.908, "O185": 1.98}, "iao_charge": 1.24, "iao_charge_in_the_clean_stack": 1.19}, {"atom": "Ga58", "bonds_angstrom": {"O203": 1.795, "O138": 1.839, "O149": 1.913, "F250": 1.966, "O185": 2.014}, "iao_charge": 1.2, "iao_charge_in_the_clean_stack": 1.16}, {"atom": "Ga48", "bonds_angstrom": {"O121": 1.922, "O125": 1.924, "O112": 1.95, "O103": 1.967, "O110": 1.975}, "iao_charge": 1.14, "iao_charge_in_the_clean_stack": 1.14}, {"atom": "Ga56", "bonds_angstrom": {"O135": 1.813, "O144": 1.822, "O142": 1.834, "O245": 1.983}, "bond_angles_degrees": [102.4, 103.4, 107.4, 111.1, 111.4, 119.8], "iao_charge": 1.15, "iao_charge_in_the_clean_stack": 1.15}, {"atom": "O102", "bonds_angstrom": {"Ga41": 1.861, "Ga46": 1.92, "Ga47": 1.987}, "bond_angles_degrees": [107.4, 123.0, 125.8], "iao_charge": -0.77, "iao_charge_in_the_clean_stack": -0.74}], "distances_across_the_defect_angstrom": {"Ga57–Ga58": 2.97, "Ga57–Ga48": 3.75, "Ga58–Ga48": 3.83}, "new_bonds_angstrom": {"Ga56–O245": 1.98, "Ga57–F250": 1.91, "Ga57–F251": 1.9, "Ga58–F250": 1.97, "Si181–F251": 1.78}, "broken_bonds_angstrom": {"Ga56–O102": 2.99}, "largest_move_of_a_host_atom_angstrom": {"within 5 Å": 0.66, "beyond": 0.31}, "included_correction_for_periodic_images_eV": 0.0, "near_atoms_angstrom": {"F250": [-0.63, -0.31, -0.69], "Ga57": [1.23, -0.15, -0.28], "F251": [1.33, 0.57, 1.47], "O185": [0.94, -1.93, 0.53], "O144": [1.5, 1.63, -0.84], "Ga58": [-0.94, -2.17, -0.15], "O132": [2.28, -1.03, -1.45], "Ga48": [-1.78, 0.91, -2.25], "O125": [-1.26, 2.49, -1.27], "O203": [-1.6, -2.32, 1.51], "O198": [-0.09, -1.02, 3.25], "O103": [-0.09, 1.27, -3.19], "Ga47": [0.45, 2.76, -2.07], "O138": [-0.03, -3.2, -1.37], "Si181": [1.79, 2.03, 2.37], "O121": [-3.39, 0.4, -1.33], "O149": [-2.68, -2.34, -0.92], "O205": [0.52, 1.55, 3.36], "O227": [1.4, 3.32, 1.45], "Ga56": [3.18, 2.2, -0.43], "O110": [-2.16, -0.74, -3.25], "O245": [3.36, 1.66, 1.47], "Si169": [0.18, 0.23, 4.24], "O135": [4.35, 1.1, -1.29], "O112": [-2.93, 2.11, -3.27], "O102": [2.11, 3.36, -2.97], "O142": [3.63, 3.96, -0.68], "Ga41": [3.25, 2.3, -3.99], "Ga46": [2.7, 4.96, -2.07]}}], "higher_forms_with_the_passivant": {"charge 0": {"HSE06": [{"eV_higher": 0.05, "net_spin_moment_mu_B": 0, "new_bonds_angstrom": {"Ga57–F250": 1.96, "Ga57–F251": 1.83, "Ga58–F250": 1.95, "Si181–F251": 1.91}}], "r²SCAN": [{"eV_higher": 0.06, "net_spin_moment_mu_B": 0, "new_bonds_angstrom": {"Ga48–F250": 2.21, "Ga57–F250": 1.98, "Ga57–F251": 1.83, "Ga58–F250": 1.95, "Si181–F251": 1.92}}, {"eV_higher": 0.13, "net_spin_moment_mu_B": 0, "new_bonds_angstrom": {"Ga56–O245": 1.83, "Ga57–F250": 1.93, "Ga57–F251": 2.1, "Ga58–F250": 1.96, "Si181–F251": 1.66}, "broken_bonds_angstrom": {"Ga56–O102": 3.04, "Si181–O245": 2.58}}]}}, "charges_tried_and_not_held_with_the_passivant": {"r²SCAN": {"+2": "a hole lay in the stack's own filled states, wholly or in part", "+1": "the charge or a change of bonds went elsewhere in the stack"}}, "run_times": ["r²SCAN relaxation in our DFT code (249 atoms): 51 s on 16 vCPUs (AMD EPYC).", "search of the defect's forms with the learned potential PET-MAD, 6 runs (248 to 250 atoms): 136 to 466 s each on 16 vCPUs (AMD EPYC, Intel Xeon).", "r²SCAN single point with a search for lower states in our DFT code (249 atoms): 101 s on 16 vCPUs (AMD EPYC).", "r²SCAN rough single points on the proposed forms in our DFT code, 15 runs (248 to 250 atoms): 57 to 200 s each on 16 vCPUs (AMD EPYC, AMD EPYC 9755, Intel Xeon, Intel Xeon 6975P-C).", "r²SCAN relaxation in our DFT code, 60 runs (248 to 250 atoms): 10 to 43 s each on one H100.", "relaxations with a learned potential, and not DFT, 15 runs (248 to 250 atoms): 4 to 18 s each on one shared H100.", "r²SCAN single point with a search for lower states in our DFT code, 10 runs (248 to 250 atoms): 11 to 14 s each on one H100.", "HSE06 relaxation in our DFT code (249 atoms): 293 s on 16 vCPUs (AMD EPYC).", "HSE06 single point with a search for lower states in our DFT code (249 atoms): 37 s on one H200.", "HSE06 relaxation in our DFT code, 14 runs (248 to 250 atoms): 15 to 63 s each on one H100.", "HSE06 single point with a search for lower states in our DFT code, 10 runs (248 to 250 atoms): 34 to 134 s each on one H100.", "HISS single point with a search for lower states in our DFT code, 5 runs (248 to 250 atoms): 49 to 61 s each on one H100.", "TASK single point with a search for lower states in our DFT code, 3 runs (248 atoms): 12 to 15 s each on one H100.", "TASK single point with a search for lower states in our DFT code (249 atoms): 143 s on 16 vCPUs (AMD EPYC)."]}